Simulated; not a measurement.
{"formula": "CaYZn10", "space_group": "Pmmm", "property": "electric field gradients and quadrupole couplings", "method": {"name": "r²SCAN", "program": "dft", "known_error": "In our tests on 74 crystals, 83 quadrupole couplings of various elements lay typically 10% from the measured ones, and within 25% four times in five, though small ones can be far off."}, "caution": "Some of these results are doubtful; see the notes after them.", "structure": {"cell": {"a": 4.155, "b": 5.29, "c": 9.158}, "sites": [["Ca", "1a", 0, 0, 0], ["Y", "1g", 0, 0.5, 0.5], ["Zn", "1d", 0.5, 0, 0.5], ["Zn", "1f", 0.5, 0.5, 0], ["Zn", "2q", 0, 0, 0.3316], ["Zn", "2r", 0, 0.5, 0.1656], ["Zn", "4v", 0.5, 0.2545, 0.2556]], "relaxed_in": "r²SCAN", "starting_structure": "a calculated one from the Alexandria database"}, "values": {"sites": null}, "ground_state": {"method": "r²SCAN", "program": "dft", "energy_above_hull_meV_per_atom": 0, "magnetic_order": "none"}, "notes_on_the_results": {"notes": ["The gradients are for atoms at rest. Vzz is the tensor's principal value of largest size, in 10²¹ V/m², and η its asymmetry. C_Q is the size of eQVzz/h, for ⁶⁷Zn, which has spin 5/2 and Q = +122 mb (Stone, IAEA, INDC(NDS)-0833, 2021). A site's number counts its element's sites in the structure's order. None is given as a value, since a gradient at Zn didn't settle.", "At Zn1, Vzz = −1.13 along b and η = 0.87, so ⁶⁷Zn has C_Q = 3.32 MHz and its highest NQR line at 0.897 MHz. A coarser mesh of k-points changes it by 22%.", "At Zn2, Vzz = +1.71 along b and η = 0.94, so ⁶⁷Zn has C_Q = 5.05 MHz and its highest NQR line at 1.35 MHz. A coarser mesh of k-points changes it by 15%.", "At Zn3, Vzz = −3.29 along a and η = 0.59, so ⁶⁷Zn has C_Q = 9.71 MHz and its highest NQR line at 2.75 MHz.", "At Zn4, Vzz = −3.39 along a and η = 0.55, so ⁶⁷Zn has C_Q = 10.0 MHz and its highest NQR line at 2.85 MHz.", "The gradient at Zn5 didn't settle, since its Vzz of about +0.76 changes by 0.19 on a coarser mesh of k-points.", "Vzz at other sites: Ca +1.04, Y +1.67.", "At another element's site that isn't called unsure, a coarser mesh of k-points may change the gradient by up to a quarter, or by 0.04 × 10²¹ V/m² where it is small."]}, "run_times": {"this_property": ["r²SCAN single point with electric field gradients (12 atoms, 880 k-points): 21 s on 16 vCPUs (AMD EPYC).", "r²SCAN single point with electric field gradients (12 atoms, 432 k-points): 30 s on 4 vCPUs (AMD EPYC).", "Together these used 7.6 vCPU-minutes."]}}